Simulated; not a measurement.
{"formula": "Ba2PdPt3As4", "space_group": "P-4m2", "property": "orbital make-up of the electronic states", "method": {"name": "r²SCAN, with Löwdin's projections of the states", "program": "our DFT code", "known_error": "In our tests on 61 crystals, our DFT code and VASP agreed within 0.05 eV on a centre and 1 point on a share nine times in ten, but another choice of orbitals often changes a share by 10 to 60% of itself, and typically moves a centre by 0.1 eV, or by 0.3 for an early metal's d and 0.7 for a metal's p."}, "notes": ["Our DFT code projects the states on free atoms' orbitals, made orthogonal by Löwdin's method, and our own script averages over energy, so counts and shares are approximate.", "A shell's centre is the mean energy of the middle 80% of its filled states, over all its element's atoms, and its marks are the means around their 10% and 90% points. Its count includes its share of the bonds, so a formally empty shell has one too.", "Energies are from the Fermi level, and states are counted down to −12 eV, or −17 for Ba 5p, As 4s and As 4p. A shell may have gaps between its marks, so its centre is a mean and needn't be a level. Weight in a distant band can pull a mark far out, and the centre too.", "Densities of states are of both spins, and are converged to about 5%, except beside narrow peaks and in dips. Those at the Fermi level are averaged over about 0.1 eV, so beside a steep edge they take in its tail.", "The rest of the states lies in shells that aren't named, such as most elements' outer s, or in no orbital, as between the atoms. Most metals' empty p shells aren't projected on, so their neighbours' counts and shares take in part of that weight.", "The empty d shell of Ba is projected on for the shares, and not for the counts.", "The d shell of Ba is wide enough to take in part of the neighbours' states, so its weight at the Fermi level can be too high.", "These states are calculated without spin–orbit coupling, which would split Ba 5p and Pt 5d."], "values": {"filled_shells": {"Ba 5p": {"electrons_per_atom": 6.0, "centre_eV": -13.11, "lower_mark_eV": -13.7, "upper_mark_eV": -11.2}, "Pd 4d": {"electrons_per_atom": 9.3, "centre_eV": -2.94, "lower_mark_eV": -4.6, "upper_mark_eV": -1.2}, "Pt 5d": {"electrons_per_atom": 9.0, "centre_eV": -3.5, "lower_mark_eV": -5.4, "upper_mark_eV": -1.5}, "As 4s": {"electrons_per_atom": 1.7, "centre_eV": -11.31, "lower_mark_eV": -13.3, "upper_mark_eV": -5.0}, "As 4p": {"electrons_per_atom": 3.8, "centre_eV": -3.75, "lower_mark_eV": -6.4, "upper_mark_eV": -0.6}}, "states_at_the_fermi_level_per_eV_per_atom": 0.57, "mean_states_per_eV_per_atom_in_ranges_from_the_fermi_level": {"−1.5 to 0 eV": 0.55, "−0.3 to 0 eV": 0.61, "0 to 0.3 eV": 0.52, "0 to 1.5 eV": 0.35}, "shares_at_the_fermi_level_percent": {"As 4p": 39, "Pt 5d": 24, "Ba 5d": 15, "Pd 4d": 11, "As 4s": 4, "the rest": 7}, "states_at_the_fermi_level_per_eV_per_atom_of_its_element": {"Ba 5d": 0.42, "Pd 4d": 0.61, "Pt 5d": 0.46, "As 4s": 0.063, "As 4p": 0.56}}, "structure": {"cell": {"a": 4.576, "c": 10.051}, "sites": [["Ba", "2g", 0, 0.5, 0.2512], ["Pd", "1a", 0, 0, 0], ["Pt", "1b", 0.5, 0.5, 0], ["Pt", "2g", 0, 0.5, 0.6107], ["As", "1c", 0.5, 0.5, 0.5], ["As", "1d", 0, 0, 0.5], ["As", "2g", 0, 0.5, 0.8735]], "relaxed_in": "r²SCAN", "starting_structure": "a calculated one from the Alexandria database"}, "ground_state": {"method": "r²SCAN", "program": "our DFT code", "energy_above_hull_meV_per_atom": 49, "magnetic_order": "none"}, "notes_on_the_results": {"notes": ["Within 1.5 eV of the Fermi level the density of states, per eV and atom and averaged over about 0.1 eV, is highest (0.66) at −1.05 eV. Within 1.5 eV of the Fermi level it is lowest (0.24) at +0.80 eV."]}, "run_times": {"this_property": ["Our DFT code, r²SCAN single point with density of states, 2 runs (10 atoms, 256 k-points, 1,372-point k-mesh for the density of states): 39 to 46 s each on 16 vCPUs (AMD EPYC).", "Of these, the runs added for the analysis of the shells (methods run: r²SCAN) used 10 vCPU-minutes.", "Of these, the runs added for the analysis of the Fermi level (methods run: r²SCAN) used 12 vCPU-minutes.", "A calculation may also rest on runs that weren't added for it."]}}